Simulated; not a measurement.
{"formula": "GaAsO3", "space_group": "Cm", "property": "large polarons", "method": {"name": "r²SCAN, by Fröhlich's model and Feynman's solution of it, from the band masses, the Born charges and the vibrations at Γ", "program": "dft", "known_error": "In our tests on six simple semiconductors and halides, the electrons' coupling lay within 20% of the value that follows from measurements in five (listed by Devreese, arXiv:cond-mat/0004497) and was half of it in CuCl (whose measured phonon we took from memory), and holes, edges of d or f bands and compounds of Pb, Bi or Po weren't tested."}, "notes": ["Spin–orbit coupling is left out. Where an edge is made of the levels of As, other than s levels, it can change that carrier's mass severalfold, and the other values change with the mass.", "Masses are in electron masses, at the polar phonons' energy from each band edge, and α is the Fröhlich coupling. The model leaves out short-range forces, which can trap a carrier whatever its α.", "Here k is in the reciprocal vectors of the cell that is given.", "The remaining notes are on the crystal's structure and ground state.", "The gap in r²SCAN is typically 20 to 30% too narrow, by our tests."], "caution": "Some of these results are doubtful; see the notes after them.", "structure": {"cell": {"a": 5.861, "b": 5.495, "c": 3.886, "beta": 94.33}, "sites": [["Ga", "2a", 0, 0, 0], ["As", "2a", 0.3795, 0, 0.6306], ["O", "2a", 0.0774, 0, 0.4819], ["O", "4b", 0.3059, 0.2284, 0.9389]], "relaxed_in": "r²SCAN", "starting_structure": "a calculated one from the Alexandria database"}, "values": {"electron_frohlich_coupling": 1.3, "electron_polaron_binding_meV": 96, "electron_polaron_mass_m_e": 0.48, "hole_frohlich_coupling": 2.85, "hole_polaron_binding_meV": 214, "hole_polaron_mass_m_e": 3.3, "mean_longitudinal_polar_phonon_meV": 72}, "ground_state": {"method": "r²SCAN", "program": "dft", "energy_above_hull_meV_per_atom": 86, "magnetic_order": "none"}, "notes_on_the_results": {"notes": ["ε∞ is 3.83 and ε₀ is 9.14, and 1/ε∞ − 1/ε₀, as a mean over directions, is 0.152. The longitudinal polar modes that screen most lie between 44 and 94 meV.", "Electrons, at Γ: the conductivity mass is 0.38, and α uses ⟨√m⟩² = 0.38. Summed over the polar modes, α is 1.30, and with a mean phonon of 72 meV the length √(ħ/2mω) is 11.8 Å. The polaron is bound by 95.6 meV, and its mass is 0.48.", "Holes, at the zone-boundary point k = (1, 0, −0.5): the conductivity mass is 1.7, and α uses ⟨√m⟩² = 1.8. Summed over the polar modes, α is 2.85, and with a mean phonon of 72 meV the length √(ħ/2mω) is 5.4 Å. The polaron is bound by 214 meV, and its mass is 3.3. So heavy a carrier, with so short a length, may really be a small polaron, which this model doesn't describe. Another valley at a point near k = (0.3, 0.27, 0.34), 0.10 eV further from the gap, is left out.", "In this method a strain lowers the structure's energy, so it is mechanically unstable, and these values are for it undistorted.", "The remaining notes are on the crystal's structure and ground state.", "The crystal's relaxation moved far from the starting structure."]}, "run_times": {"this_property": ["r²SCAN DFPT Γ-point phonons, permittivity and Born charges with their ground state (5 atoms, 144 k-points, further k-points of its own for the field's response): 28 s on 16 vCPUs (Intel Xeon).", "r²SCAN single point with band energies, 5 runs (5 atoms, 144 k-points): from 6 s (bands at 15 k-points) to 13 s (bands at 105 k-points) on 4 vCPUs (Intel Xeon), summing to 46 s.", "Together these used 11 vCPU-minutes."]}}